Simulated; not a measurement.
{"formula": "C12H8CuN4O2", "space_group": "P-1", "property": "effective masses", "method": {"name": "r²SCAN+rVV10 without spin–orbit coupling or phonons, as the bare bands' conductivity masses, averaged over each edge's carriers at 300 K", "program": "The DFT code and BoltzTraP2 26.3.1"}, "notes": ["A carrier's mass is the harmonic mean over directions.", "The distance to the next band is the least at one k-point, among the states within 0.1 eV of the edge.", "A density-of-states mass is that of one band with both spins which would hold as many carriers.", "The moments are held in their order, which a real crystal may have lost at 300 K. Another order, even of nearly the same energy, can halve or double a heavy mass.", "Values are capped at 50 mₑ. A heavier mass is only rough, and the interpolation's noise can make it far too light.", "Coordinates of k are in the reciprocal axes of the conventional cell.", "The remaining notes are on the crystal's structure and ground state.", "Without a U, the gap in r²SCAN+rVV10 of a compound with moments on an open d shell can be several times too narrow.", "r²SCAN+rVV10 can choose the wrong magnetic order, or give one to a crystal that really has none."], "caution": "Some of these results are doubtful; see the notes after them.", "structure": {"cell": {"a": 6.49, "b": 9.824, "c": 10.204, "alpha": 116.19, "beta": 98.35, "gamma": 103.57}, "sites": [["Cu", "2i", 0.2258, 0.1595, 0.0628], ["C", "2i", 0.2031, 0.1467, 0.4738], ["C", "2i", 0.2126, 0.1059, 0.3267], ["C", "2i", 0.2049, 0.3004, 0.5696], ["C", "2i", 0.2253, 0.3597, 0.3677], ["C", "2i", 0.2159, 0.4089, 0.5163], ["C", "2i", 0.24, 0.4631, 0.2985], ["C", "2i", 0.2553, 0.6237, 0.3757], ["C", "2i", 0.2573, 0.4744, 0.0781], ["C", "2i", 0.2634, 0.8328, 0.9165], ["C", "2i", 0.2711, 0.7105, 0.299], ["C", "2i", 0.271, 0.635, 0.1475], ["C", "2i", 0.3034, 0.0519, 0.7676], ["O", "2i", 0.3107, 0.7211, 0.8333], ["O", "2i", 0.3484, 0.9628, 0.6595], ["N", "2i", 0.209, 0.9384, 1.0022], ["N", "2i", 0.2238, 0.2099, 0.2754], ["N", "2i", 0.2424, 0.391, 0.1518], ["N", "2i", 0.2565, 0.1453, 0.8717], ["H", "2i", 0.1986, 0.0598, 0.5123], ["H", "2i", 0.2003, 0.3366, 0.6858], ["H", "2i", 0.2117, -0.0115, 0.2458], ["H", "2i", 0.2199, 0.5298, 0.5904], ["H", "2i", 0.2592, 0.408, 0.961], ["H", "2i", 0.2597, 0.6827, 0.4946], ["H", "2i", 0.2884, 0.8368, 0.3591], ["H", "2i", 0.2845, 0.6984, 0.0835]], "relaxed_in": "r²SCAN+rVV10", "starting_structure": "a measured one from the Crystallography Open Database"}, "values": {"electron_mass_mₑ": 33, "electron_masses_by_direction_mₑ": {"at 9° from [011]": 16, "at 8° from the normal to the bc plane": "over 50", "at 5° from [01−1]": "over 50"}, "electron_density_of_states_mass_mₑ": 9.2, "effective_density_of_conduction_states_at_300_K_per_cm3": 7e+20, "conduction_bottom_at": "zone-boundary point k = (0.5, 0, −0.5)", "distance_to_the_next_conduction_band_of_its_spin_eV": 0.0, "distance_to_the_conduction_bottom_of_the_other_spin_eV": 0.33, "hole_mass_mₑ": 17, "hole_masses_by_direction_mₑ": {"at 5° from [011]": 6.9, "at 4° from the normal to the bc plane": 45, "at 2° from [01−1]": "over 50"}, "hole_density_of_states_mass_mₑ": 7.8, "effective_density_of_valence_states_at_300_K_per_cm3": 5.5e+20, "valence_top_at": "zone-boundary point k = (0.5, −0.5, 0.5)", "distance_to_the_next_valence_band_of_its_spin_eV": 0.0, "distance_to_the_valence_top_of_the_other_spin_eV": 0.3}, "ground_state": {"method": "r²SCAN+rVV10", "program": "dft", "energy_above_hull_meV_per_atom": 230, "magnetic_order": "ferromagnetic", "kind_of_order_is_decided_in_this_method": false}, "notes_on_the_results": {"notes": ["Electrons, whose edge lies at the zone-boundary point k = (0.5, 0, −0.5): 15.5 mₑ at 9° from [011], 60 at 8° from the normal to the bc plane and 120 at 5° from [01−1], with a harmonic mean of 33.3. Their density-of-states mass, that of one band with both spins which would hold as many carriers as all their valleys do, is 9.19 mₑ. At the edge's own wavevector, the next band of its spin lies 0.07 eV higher. Among the states within 0.1 eV of the edge, that vertical distance falls to zero. The other spin's edge lies about 0.33 eV higher.", "Holes, whose edge lies at the zone-boundary point k = (0.5, −0.5, 0.5): 6.93 mₑ at 5° from [011], 44.9 at 4° from the normal to the bc plane and 66 at 2° from [01−1], with a harmonic mean of 16.5. Their density-of-states mass, that of one band with both spins which would hold as many carriers as all their valleys do, is 7.84 mₑ. At the edge's own wavevector, the next band of its spin lies 0.09 eV lower. Among the states within 0.1 eV of the edge, that vertical distance falls to zero. The other spin's edge lies about 0.30 eV lower.", "HSE06 puts the conduction bottom at zone-boundary point k = (0.5, 0, 0), so the electrons' masses may differ from these.", "HSE06 puts the valence top at zone-boundary point k = (0.5, 0, 0), so the holes' masses may differ from these.", "The gap of these bands, 1.63 eV, is well under HSE06's, 3.30, but HSE06 can overstate the gaps of such compounds, so either may be the nearer.", "The remaining notes are on the crystal's structure and ground state.", "Its volume ends 5% smaller than in the measured structure from which it began. The calculation leaves out thermal and zero-point expansion.", "The magnetic order is undecided, since the lowest states are too close to rank with confidence.", "The gap depends on the order: in r²SCAN+rVV10 and on the same k-points, another state, with opposed spins and no net moment, has a gap that is 0.06 eV wider."], "on_the_method": {"known_error": "We have no test on magnets or on crystals of molecules or on bands as narrow as its electrons' and holes', whose masses depend strongly on the functional, and whose real carriers often hop as small polarons."}}, "run_times": {"this_property": ["r²SCAN+rVV10 single point with band energies, 4 runs (54 atoms, 96 k-points, spin-polarised): from 67 s (bands at 52 k-points) to 2.7 min (bands at 320 k-points) on 16 vCPUs, summing to 6.7 min.", "BoltzTraP2, band interpolation and Boltzmann transport (54 atoms, 8 bands, 315 irreducible k-points): 4 s on 4 vCPUs (AMD EPYC).", "Together these used 1.8 vCPU-hours."]}}